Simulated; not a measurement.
{"material": "amorphous Si₅₂C₄₀N₈ at 2.439 g/cm³", "family": "covalent amorphous films", "design": {"base": "Si", "second": "N", "second_percent": 8, "third": "C", "third_percent": 40, "fourth": null, "fourth_percent": 0, "packing": 93}, "nominal_atomic_percent": {"C": 40.0, "N": 8.0, "Si": 52.0}, "method": "One cell of this glass, which learned potentials quenched from the melt and DFT then relaxed. One cell's values scatter about the glass's. Springs hindered gas molecules from forming while it was hot, and where there is Si they also hinder any O from bonding to C or H. The density is an input. So fast a quench leaves far more dangling bonds than a real film has, and the composition may really crystallise or unmix. VASP then calculated the cells in r²SCAN+rVV10 at one k-point, without spin. A cell counts as relaxed if no force is over 0.15 eV/Å. A learned potential proposes how the ions follow a strain or a field, and directions in which it slides are pinned. That can leave one cell's modulus a fifth too high. The moduli are Voigt's averages, an upper bound. Neighbours are counted within 0.4 Å of the sum of their covalent radii but not across four-membered rings, and their means are over the atoms other than hydrogen. The mean bond length averages each kind of bond's median, and leaves out bonds to hydrogen. The formation energy is from the elements' crystals and molecules, whose runs had their own cutoff and k-meshes, with no correction. The electrons' responses are plain r²SCAN's. The spectrum is of independent electrons on a finer mesh, with the empty bands raised by HSE06's shift. The index is at 633 nm, from ε∞ in a finite field, with that spectrum's dispersion. A defect's absorption can pull a cell's index below √ε∞.", "check_against_measurements": {"summary": "Against measurements on deposited films, at their measured densities, this method's mean error, and its root-mean-square error in a change, were: Young's modulus 15% high and 31% (9 cases, and 4 with no value); index 31% high and 76% (10 cases, and 7 with no value); dielectric constant κ 4% low and 23% (13 cases, and 1 with no value). Over amorphous materials of all sorts, they were 1% high and 2% for 50 bond lengths, and 1% high and 13% for 53 coordination numbers. The index did no better than predicting no change. No formation energy or thermal conductivity was compared.", "properties": {"Young's modulus": {"bar": "missed, with an error in a change of 31%, against a bar of 22% and 143% for predicting no change", "least_change_taken_as_resolved": "37%"}, "dielectric constant κ": {"bar": "missed, with an error in a change of 23%, against a bar of 15% and 40% for predicting no change", "least_change_taken_as_resolved": "27%"}, "mean bond length": {"bar": "missed, with an error in a change of 2.7% among films, against a bar of 2% and 22% for predicting no change", "least_change_taken_as_resolved": "4%"}, "mean coordination number": {"bar": "missed, with an error in a change of 13% (15% among films), against a bar of 10% and 69% for predicting no change", "least_change_taken_as_resolved": "17%"}}, "failed": {"refractive index": "an error in a change of 76%, against a bar of 3.5% and 18% for predicting no change"}}, "atoms_in_the_cell": {"C": 40, "N": 8, "Si": 52}, "density_g_per_cm3": 2.439, "youngs_modulus_gpa": 182.294, "mean_coordination": 3.66, "mean_bond_length_angstrom": 1.919, "formation_energy_ev_per_atom": 0.186, "pressure_gpa": -3.612, "bulk_modulus_gpa": 104.22, "shear_modulus_gpa": 75.423, "failures": [], "structure_from_the_learned_potential": {"cubic_cell_side_angstrom": 11.181, "positions_angstrom": {"C": [[4.367, 3.082, 1.901], [10.783, 1.355, 5.397], [4.855, 2.269, 7.846], [3.158, 9.127, 4.275], [4.202, 10.769, 6.392], [8.756, 6.716, 4.557], [4.498, 7.804, 2.128], [0.062, 4.738, 1.005], [10.365, 9.285, 8.459], [6.719, 5.367, 8.68], [3.08, 0.902, 3.843], [3.607, 6.02, 4.03], [1.379, 7.043, 2.784], [5.432, 5.515, 0.207], [8.706, 5.679, 10.499], [1.665, 3.636, 3.693], [1.577, 1.846, 1.229], [1.998, 2.384, 8.044], [5.865, 8.22, 5.017], [0.642, 7.844, 10.953], [0.334, 4.464, 6.229], [0.548, 5.62, 5.482], [0.363, 6.488, 8.616], [6.088, 8.532, 9.033], [9.219, 9.176, 2.427], [7.693, 10.332, 11.094], [0.568, 10.451, 3.411], [6.577, 5.262, 5.505], [7.907, 7.944, 7.147], [6.618, 5.443, 2.555], [2.232, 9.864, 1.534], [4.16, 4.897, 6.788], [2.255, 2.268, 6.57], [1.486, 10.416, 6.408], [10.68, 10.974, 0.498], [8.853, 6.878, 9.898], [3.423, 6.556, 9.394], [1.687, 10.679, 9.868], [9.915, 9.392, 5.362], [3.444, 7.967, 7.173]], "N": [[6.998, 3.419, 0.205], [3.272, 3.766, 10.383], [2.65, 5.889, 0.814], [3.722, 1.407, 10.488], [10.65, 3.905, 9.193], [4.591, 9.878, 11.045], [4.479, 3.251, 4.814], [6.764, 8.106, 0.757]], "Si": [[1.737, 5.601, 4.072], [5.742, 9.987, 5.518], [7.372, 7.084, 8.704], [9.678, 8.496, 6.903], [0.686, 10.513, 8.154], [10.795, 5.034, 7.884], [6.002, 4.714, 7.242], [0.088, 10.635, 5.18], [4.759, 0.431, 7.911], [5.928, 6.763, 1.473], [9.159, 3.328, 2.782], [9.034, 10.735, 8.533], [2.732, 0.606, 5.757], [1.681, 8.922, 3.103], [6.907, 4.887, 10.422], [4.341, 8.056, 8.718], [0.755, 1.024, 10.878], [4.417, 7.794, 4.022], [3.934, 3.077, 6.467], [1.853, 0.346, 2.493], [10.322, 1.117, 7.302], [10.247, 10.708, 2.359], [3.287, 6.241, 7.553], [3.17, 6.594, 2.262], [1.654, 6.979, 9.644], [3.517, 2.551, 9.154], [4.776, 4.965, 4.959], [3.524, 2.743, 3.468], [3.754, 5.359, 10.767], [0.613, 3.329, 2.111], [7.043, 9.572, 7.639], [0.936, 6.357, 1.084], [9.729, 1.441, 3.831], [8.565, 2.691, 0.502], [3.314, 2.563, 0.542], [0.987, 9.663, 0.122], [3.633, 10.971, 10.004], [7.158, 7.12, 5.629], [0.312, 2.379, 8.881], [6.228, 9.313, 10.71], [10.129, 6.438, 5.892], [9.013, 0.329, 10.835], [10.063, 4.332, 10.831], [10.502, 7.724, 9.546], [9.242, 8.424, 4.011], [5.832, 4.123, 1.454], [2.988, 9.337, 6.116], [4.317, 10.648, 3.594], [7.773, 5.22, 3.894], [0.912, 2.862, 5.361], [4.046, 9.503, 1.479], [8.064, 9.107, 1.131]]}}, "structure_relaxed_by_dft": {"cubic_cell_side_angstrom": 11.181, "positions_angstrom": {"C": [[4.363, 3.039, 1.896], [10.773, 1.358, 5.386], [4.775, 2.155, 7.907], [3.182, 9.136, 4.261], [4.199, 10.768, 6.41], [8.788, 6.711, 4.538], [4.501, 7.798, 2.117], [0.025, 4.724, 1.061], [10.4, 9.286, 8.472], [6.687, 5.496, 8.68], [3.069, 0.899, 3.855], [3.601, 6.013, 4.03], [1.393, 7.042, 2.792], [5.424, 5.491, 0.205], [8.72, 5.677, 10.49], [1.679, 3.609, 3.705], [1.552, 1.839, 1.241], [1.96, 2.391, 8.053], [5.861, 8.243, 5.014], [0.63, 7.818, 10.986], [0.277, 4.461, 6.202], [0.495, 5.58, 5.417], [0.427, 6.488, 8.631], [6.136, 8.627, 9.001], [9.194, 9.202, 2.452], [7.633, 10.38, 0.02], [0.572, 10.451, 3.408], [6.604, 5.301, 5.448], [7.942, 7.959, 7.11], [6.597, 5.397, 2.542], [2.223, 9.858, 1.525], [4.199, 4.889, 6.764], [2.244, 2.32, 6.606], [1.503, 10.423, 6.412], [10.668, 10.949, 0.495], [8.866, 6.896, 9.885], [3.451, 6.557, 9.407], [1.669, 10.655, 9.871], [10.006, 9.319, 5.357], [3.459, 7.992, 7.197]], "N": [[6.989, 3.417, 0.164], [3.243, 3.746, 10.383], [2.632, 5.884, 0.797], [3.671, 1.366, 10.519], [10.653, 3.917, 9.214], [4.565, 9.824, 11.024], [4.509, 3.218, 4.819], [6.771, 8.07, 0.732]], "Si": [[1.749, 5.577, 4.049], [5.749, 10.021, 5.499], [7.412, 7.169, 8.705], [9.682, 8.554, 6.934], [0.716, 10.502, 8.17], [10.861, 5.045, 7.922], [6.02, 5.027, 7.173], [0.113, 10.64, 5.166], [4.631, 0.373, 7.967], [5.916, 6.748, 1.464], [9.14, 3.368, 2.774], [9.064, 10.75, 8.542], [2.73, 0.608, 5.747], [1.686, 8.924, 3.101], [6.914, 4.923, 10.418], [4.423, 8.028, 8.72], [0.727, 1.009, 10.894], [4.426, 7.788, 4.003], [4.016, 3.05, 6.491], [1.852, 0.335, 2.489], [10.291, 1.151, 7.284], [10.245, 10.73, 2.36], [3.358, 6.251, 7.559], [3.169, 6.593, 2.248], [1.691, 6.964, 9.701], [3.516, 2.511, 9.199], [4.803, 4.948, 4.907], [3.523, 2.717, 3.477], [3.748, 5.336, 10.77], [0.637, 3.313, 2.119], [7.085, 9.6, 7.571], [0.914, 6.345, 1.109], [9.67, 1.456, 3.797], [8.554, 2.673, 0.479], [3.276, 2.54, 0.561], [0.958, 9.641, 0.138], [3.583, 10.923, 10.035], [7.177, 7.176, 5.579], [0.24, 2.369, 8.885], [6.239, 9.336, 10.718], [10.098, 6.39, 5.898], [8.988, 0.314, 10.852], [10.03, 4.35, 10.875], [10.522, 7.704, 9.566], [9.32, 8.385, 3.983], [5.822, 4.084, 1.419], [3.018, 9.342, 6.098], [4.325, 10.658, 3.578], [7.801, 5.213, 3.863], [0.899, 2.842, 5.346], [4.033, 9.49, 1.471], [8.002, 9.128, 1.191]]}}, "run_times": ["melt and quenches on learned NEPs in LAMMPS, and an anneal on PET-MAD-S 1.6, 6 runs (100 atoms): 2,176 to 3,932 s each on 4 vCPUs (AMD EPYC, Intel Xeon).", "r²SCAN+rVV10 relaxation in VASP, 6 runs (100 atoms): 337 to 972 s each on 16 vCPUs (AMD EPYC).", "r²SCAN response to a field in VASP, 4 runs (100 atoms): 668 to 1,720 s each on 16 vCPUs (AMD EPYC, Intel Xeon).", "r²SCAN response to a field in VASP (again, by damped steps, as the Born charges had missed their sum rule) (100 atoms): 4,449 s on 16 vCPUs (AMD EPYC).", "r²SCAN+rVV10 force constants in VASP, 4 runs (100 atoms): 529 to 720 s each on 16 vCPUs (AMD EPYC).", "r²SCAN+rVV10 elastic constants in VASP, 6 runs (100 atoms): 598 to 1,206 s each on 16 vCPUs (AMD EPYC, Intel Xeon).", "HSE06 levels in VASP, 4 runs (100 atoms): 91 to 117 s each on 16 vCPUs (AMD EPYC).", "r²SCAN optical spectrum in VASP, 4 runs (100 atoms): 465 to 512 s each on 16 vCPUs (AMD EPYC)."]}